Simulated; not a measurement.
{"formula": "ZnSb2O4", "space_group": "P4_2/mbc", "property": "vacancy", "of": {"defect": "Zn vacancy", "ends_as": "Sb on Zn's site beside a vacancy of Sb", "charge": 0}, "method": {"name": "r²SCAN supercell, relaxed in a fixed cell", "program": "dft", "known_error": "In 25 pure metals the vacancy's energy was 0.3 eV from the measured one on average and up to 1.1 eV off, and five vacancies other than O's in compounds with a gap were 0.2 to 1.1 eV too low; no alloy or metallic compound was checked, and of magnetic compounds only two oxides, whose O vacancies were 0.3 and 0.9 eV too high."}, "notes": ["It is in a supercell of 84 atoms that repeats every 10.4 Å.", "In the compound the chemical potential of Zn is at most its element's, and wherever it is lower, the vacancy costs less by as much.", "Only the neutral defect was calculated, though in a crystal with a gap a charged one may cost less.", "The values leave out spin–orbit coupling.", "The remaining notes are on the crystal's structure and ground state.", "The gap in r²SCAN is typically 20 to 30% too narrow, by our tests."], "caution": "The crystal's structure or ground state is in some doubt; see the notes after the results.", "values": {"formation_energy_with_its_atom_put_in_its_element_eV": 3.22, "the_same_with_no_atom_moved_eV": 7.07, "element_as": "hcp Zn (space group P6_3/mmc)", "change_of_net_moment_muB": 0.0}, "structure": {"cell": {"a": 8.559, "c": 5.949}, "sites": [["Zn", "4d", 0, 0.5, 0.25], ["Sb", "8h", 0.1633, 0.1782, 0], ["O", "8g", 0.1806, 0.6806, 0.25], ["O", "8h", 0.138, 0.4043, 0]], "relaxed_in": "r²SCAN", "starting_structure": "a measured one from the Crystallography Open Database"}, "ground_state": {"method": "r²SCAN", "program": "dft", "energy_above_hull_meV_per_atom": 0, "magnetic_order": "none"}, "notes_on_the_results": {"notes": ["Relaxing moves the nearest atoms: 6 O by 0.03 to 0.16 Å inwards. One Sb atom moves into the empty site and leaves its own, so the defect is an antisite beside a vacancy of Sb. The distances that shorten by 0.4 Å or more, to under 3.6 Å, are 1 O–Sb from 5.41 to 1.99 Å, 1 O–Sb from 3.41 to 1.99 Å, 1 O–Sb from 4.41 to 2.01 Å, 1 O–Sb from 4.55 to 2.02 Å, 2 O–Sb from 3.51 to 2.13 Å, 1 O–Sb from 2.90 to 2.41 Å and 6 more, which may include new bonds.", "The crystal's gap in r²SCAN is 3.03 eV, and the vacancy leaves no level deep in it, and no free electrons or holes. Its filled levels lie up to about 0.1 eV above the valence band.", "A learned potential (PET-OMat) gave DFT its first guess. It also pushed the atoms around this vacancy to look for other minima, and the lowest that it reached in that way led DFT to a higher form. Four further starting structures for DFT had a new bond between two of the vacancy's anions. Those gave no clearly lower form. The potential also relaxed nearby atoms of other elements into the empty site. Only its lowest result was a further starting structure for DFT, with one Sb moved in from 3.4 Å away. That led to the lowest form. No run began with a new bond between the anions around the site that the Sb left, which might lower the form with the moved Sb. A form with the site still empty could persist behind a barrier, which wasn't calculated. Such a search can miss a still lower form. Also relaxed: the same site from a pushed guess, 2.11 eV higher (its largest move is O's 1.79 Å and its shortest new contact is O–Sb at 1.89 Å); the same site from its first guess, 2.57 eV higher (its largest move is O's 0.52 Å and its shortest new contact is O–Sb at 2.20 Å); the same site from a starting structure with bonded anions, 3.10 eV higher (its largest move is O's 0.82 Å and its shortest new contact is O–O at 1.49 Å); the same site from a starting structure with bonded anions, 3.54 eV higher; the same site from a starting structure with bonded anions, 4.57 eV higher. Part of that comparison is only on the relaxation's coarser k-points.", "The remaining notes are on the crystal's structure and ground state.", "Learned potentials relaxed some other structures of this formula and put them higher, and DFT didn't calculate them, so one may still be lower."]}, "run_times": {"this_property": ["The learned potential PET-OMat, relaxations of a supercell with a vacancy (83 atoms, 1 defect position): 2.9 min on 16 vCPUs (AMD EPYC).", "r²SCAN relaxation in a fixed cell, 11 runs (83 atoms, 9 k-points): from 53 s (8 steps) to 3.4 min (25 steps) on 16 vCPUs (AMD EPYC), summing to 21 min.", "r²SCAN single point, 20 runs (83 atoms): from 26 s (9 k-points) to 72 s (9 k-points, spin-polarised) on 16 vCPUs (AMD EPYC), summing to 18 min.", "r²SCAN single point, 2 runs (28 atoms): 18 s (27 k-points) and 29 s (48 k-points) on 4 vCPUs (AMD EPYC).", "r²SCAN relaxation in a fixed cell, 2 runs (9 k-points): 83 s (83 atoms, 9 steps) and 3.4 min (84 atoms, 8 steps) on 16 vCPUs (Intel Xeon).", "r²SCAN single point, 5 runs (83 atoms): from 3.2 min (9 k-points, spin-polarised) to 6.9 min (16 k-points) on 4 vCPUs (Intel Xeon), summing to 24 min.", "Together these used 14 vCPU-hours.", "Its runs, timed or not, include those on the perfect crystal, but not any shared ones behind its element's energy.", "Besides those, the learned potential PET-OMat, relaxations with an atom of another element moved into the empty site: 9 min on 16 vCPUs (AMD EPYC), for 64 vacancies at once."]}}